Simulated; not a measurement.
{"formula": "TbVO3", "space_group": "Pnma", "property": "surface energy and band edges", "of": {"face": "(1 2 1)", "termination": "O, with 2 O at 0.11 Å, O at 0.22 Å and O at 0.55 Å beneath it as cut"}, "method": {"name": "r²SCAN+U (U = 1 eV on V) on a slab", "program": "our DFT code"}, "notes": ["The cut breaks 14.3 Tb–O (2.29 to 2.66 Å) and 9.5 V–O (1.98 to 2.09 Å) bonds per nm², for the two new faces together.", "In the slab, the orbitals that have a U started from the crystal's own filling. The free atoms were slightly shaken. The outer ions' other fillings weren't searched, and one may lie lower.", "The slab is bare and stoichiometric. A learned potential (PET-OMat) chose its cut and starting positions, from which r²SCAN+U relaxed it.", "The remaining notes are on the crystal's structure and ground state.", "Tb is calculated as trivalent, with its 4f electrons held in the core, so their moment and levels are left out. Its PAW file is pslibrary's, regenerated with an added f projector that was set by agreement with VASP.", "Tb's filled 4f level can really lie above the anions' bands, and narrow the gap greatly.", "In our tests on oxides, the gap in r²SCAN with a U missed measured ones by 0.5 eV on average, and was about as often too wide as too narrow.", "r²SCAN+U can choose the wrong magnetic order, or give one to a crystal that really has none."], "caution": "Some of these results are doubtful; see the notes after them.", "structure": {"cell": {"a": 5.693, "b": 7.547, "c": 5.284}, "sites": [["Tb", "4c", 0.0708, 0.25, 0.4807], ["V", "4a", 0, 0, 0], ["O", "4c", 0.4587, 0.25, 0.6113], ["O", "8d", 0.1901, 0.5554, 0.6962]], "relaxed_in": "r²SCAN+U (U = 1 eV on V)", "starting_structure": "a calculated one from the Materials Project", "slab": {"atoms": 80, "thickness_A": 10.8, "surface_cell": {"a": 7.77, "b": 10.83, "gamma": 93.1}}}, "values": {"surface_energy_J_per_m2": null, "ionisation_energy_eV": null, "electron_affinity_eV": null}, "ground_state": {"method": "r²SCAN+U", "program": "our DFT code", "energy_above_hull_meV_per_atom": 0, "magnetic_order_without_4f_moments": "ferromagnetic", "kind_of_order_is_decided_in_this_method": false}, "notes_on_the_results": {"notes": ["Those differ slightly, which adds to the error of any difference between the runs, and can by itself fail a check.", "The slab, or the cell that it's set against, may not have kept the crystal's state of spins and orbitals. So its figures are unreliable, and none is given as a value.", "The remaining notes are on the crystal's structure and ground state.", "The magnetic order is undecided, since the lowest states are too close to rank with confidence.", "The gap depends on the order: in r²SCAN+U and on the same k-points, another state, with opposed spins and no net moment, has a gap that is 0.17 eV wider."], "on_the_method": {"known_error": "None applies, since it gives no value."}}, "run_times": {"this_property": ["The learned potential PET-OMat, first guess at the structure, which DFT may not use (20 atoms): 9 s on 4 vCPUs (AMD EPYC).", "The learned potential PET-OMat, screening and relaxations of candidate slabs, 4 runs: from 1.8 min (at most 96 atoms, 1 face) to 7.3 min (at most 200 atoms, 2 faces) on 16 vCPUs (AMD EPYC), summing to 16 min.", "Our DFT code, r²SCAN+U relaxation in a fixed cell, 7 runs (spin-polarised): from 61 s (20 atoms, 144 k-points, 5 steps) to 16 min (80 atoms, 12 k-points, cell with vacuum, 7 steps) on 16 vCPUs (AMD EPYC), summing to 41 min.", "Our DFT code, r²SCAN+U single point, 11 runs (spin-polarised): from 14 s (20 atoms, 150 k-points) to 35 min (60 atoms, 110 k-points, cell with vacuum) on 16 vCPUs (AMD EPYC), summing to 46 min.", "Our DFT code, r²SCAN+U single point with band energies (60 atoms, 24 k-points, bands at 29 k-points, spin-polarised, cell with vacuum): 3.6 min on 16 vCPUs (AMD EPYC).", "Our DFT code, r²SCAN+U single point with band energies, 2 runs (20 atoms, bands at 1 k-point, spin-polarised): 15 s (36 k-points) and 34 s (96 k-points) on 4 vCPUs (AMD EPYC).", "Our DFT code, HSE06 single point with band energies (20 atoms, 36 k-points, bands at 4 k-points, spin-polarised): 7.5 min on 16 vCPUs (AMD EPYC).", "Our DFT code, HSE06 single point (40 atoms, 12 k-points, spin-polarised, cell with vacuum): 3.7 h on 16 vCPUs (AMD EPYC).", "Our DFT code, r²SCAN+U single point, with its SCF unconverged (60 atoms, 30 k-points, spin-polarised, cell with vacuum): 55 min on 16 vCPUs (AMD EPYC).", "Our DFT code, r²SCAN+U single point (60 atoms, 30 k-points, spin-polarised, cell with vacuum): 74 min on 32 vCPUs (Intel Xeon).", "Together these used 143 vCPU-hours.", "These runs were for 4 cuts of its faces together."]}}